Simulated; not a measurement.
{"formula": "CrGeNbO6", "space_group": "P4_2nm", "property": "lattice thermal conductivity", "of": {"temperature_K": 600}, "method": {"name": "the phonons' Boltzmann equation with three-phonon, four-phonon and isotope scattering but none by spins, and wave-like tunnelling between branches, on forces from r²SCAN+U", "program": "The DFT code, phono3py 4.13 and FourPhonon 1.3, with our own scripts for the force constants", "known_error": "In our test of r²SCAN near 300 K on 44 crystals that are bonded in three dimensions, it lay typically 13% above single crystals' measured values and 50% above polycrystals', and one in ten was off by a factor of 2. None of those was a metal or a magnet, or held hydrogen."}, "notes": ["The crystal is taken as perfectly ordered, and any mixing of its elements on one kind of site, as in a solid solution, would usually lower the conductivity, and greatly if their masses differ widely.", "The conductivity is a mean over directions, for the perfect lattice as it is at 0 K, whether or not that survives to this temperature.", "The force constants were fitted to the forces in 78 randomly displaced supercells, with Born charges found by perturbation theory with PBEsol+U, on the crystal as relaxed in that, with a U of 2.8 eV on Cr.", "The forces are those of the antiferromagnetic state that was calculated, at 0 K. Heat that the spins carry is left out, and so is their scattering of phonons. That scattering would lower the lattice's part, above all where the spins are disordered. In our test at 300 K, MnF₂, MnO and MnTe, and NiO and Fe₂O₃ with a U, came out at 0.7 to 1.4 times their measured conductivities, but Cr₂O₃ at 3.4 times.", "The strongest bonds set the cubic forces' share, which says little of a loosely held atom.", "The carriers' medians are weighted by the heat that each mode carries, and that of the free path needn't be the product of the other two. These medians follow whichever modes still carry the heat, so more scattering can raise them.", "Branches are counted from the lowest at each wavevector.", "The phonons' mesh has 405 wavevectors, and a listed mode's share of the heat is that of all its equivalent wavevectors together. The modes nearest Γ also stand for the longer waves that the mesh misses, so their shares, and those of the lowest frequencies, depend on the mesh.", "Tunnelling between branches is in the conductivity, and is left out of the shares of the heat and of the medians.", "The heat capacity and the diffusivity too are the vibrations' alone.", "Wavevectors q are in the reciprocal axes of the conventional cell.", "The remaining notes are on the crystal's structure and ground state.", "In our tests on oxides, the gap in r²SCAN with a U missed measured ones by 0.5 eV on average, and was about as often too wide as too narrow.", "r²SCAN+U can choose the wrong magnetic order, or give one to a crystal that really has none."], "structure": {"cell": {"a": 4.577, "c": 8.903}, "sites": [["Cr", "2a", 0, 0, 0], ["Ge", "2a", 0, 0, 0.3323], ["Nb", "2a", 0, 0, 0.6701], ["O", "4c", 0.1901, 0.1901, 0.1723], ["O", "4c", 0.1913, 0.1913, 0.4929], ["O", "4c", 0.2053, 0.2053, 0.8294]], "relaxed_in": "r²SCAN+U (U = 1 eV on Cr)", "starting_structure": "a calculated one from the Alexandria database"}, "values": {"conductivity_W_per_m_K": 6.5, "conductivity_by_axis_W_per_m_K": {"a": 6.5, "b": 6.5, "c": 6.6}, "isotopically_pure_conductivity_W_per_m_K": 6.6, "conductivity_in_100_nm_grains_W_per_m_K": 5.1, "frequency_below_which_heat_is_carried_in_100_nm_grains_cm-1": {"50%": 124, "90%": 321}, "percent_of_heat_by_the_lowest_three_branches_in_100_nm_grains": 50, "lattice_thermal_diffusivity_mm2_per_s": 1.8, "isochoric_heat_capacity_MJ_per_m3_K": 3.64, "heat_carriers": {"median_free_path_nm": 15, "median_speed_km_per_s": 4.1, "median_lifetime_ps": 3.3, "percent_of_heat_capacity_that_carries_half_the_heat": 0.76}, "frequency_below_which_heat_is_carried_cm-1": {"50%": 101, "90%": 294}, "percent_of_heat_by_frequency_cm-1": {"0 to 50": 16, "50 to 100": 33, "100 to 150": 21, "150 to 200": 10, "200 to 250": 5, "250 to 300": 5, "300 to 350": 4, "350 to 400": 2, "over 400": 3}, "percent_of_heat_by_branch": {"1": 25, "2": 16, "3": 19, "4": 4, "5": 10, "6": 3, "7 to 54": 23}, "modes_that_carry_the_most_heat": [{"branch": 3, "at": "q = (0, 0, 1/5)", "equivalent_wavevectors": 2, "frequency_cm-1": 70, "speed_km_per_s": 9.2, "lifetime_ps": 22, "percent_of_heat": 6.2}, {"branch": 3, "at": "q = (1/9, 0, 0)", "equivalent_wavevectors": 4, "frequency_cm-1": 59, "speed_km_per_s": 7.2, "lifetime_ps": 12, "percent_of_heat": 4.7}, {"branch": 1, "at": "q = (1/9, 0, 1/5)", "equivalent_wavevectors": 8, "frequency_cm-1": 48, "speed_km_per_s": 4.2, "lifetime_ps": 19, "percent_of_heat": 4.0}, {"branch": 1, "at": "q = (1/9, 1/9, 0)", "equivalent_wavevectors": 4, "frequency_cm-1": 35, "speed_km_per_s": 3.2, "lifetime_ps": 62, "percent_of_heat": 3.9}, {"branch": 1, "at": "q = (1/9, 0, 0)", "equivalent_wavevectors": 4, "frequency_cm-1": 37, "speed_km_per_s": 4.4, "lifetime_ps": 26, "percent_of_heat": 3.8}, {"branch": 2, "at": "q = (1/9, 0, 0)", "equivalent_wavevectors": 4, "frequency_cm-1": 51, "speed_km_per_s": 6.1, "lifetime_ps": 8.6, "percent_of_heat": 2.4}, {"branch": 1, "at": "q = (2/9, 1/9, 0)", "equivalent_wavevectors": 8, "frequency_cm-1": 73, "speed_km_per_s": 6.0, "lifetime_ps": 6.7, "percent_of_heat": 2.3}, {"branch": 2, "at": "q = (1/9, 0, 1/5)", "equivalent_wavevectors": 8, "frequency_cm-1": 59, "speed_km_per_s": 5.1, "lifetime_ps": 6.6, "percent_of_heat": 2.1}], "heat_capacity_weighted_anharmonic_linewidth_percent_of_frequency": 3.4, "cubic_forces_at_classical_thermal_displacements_percent_of_harmonic": 19, "four_phonon_percent_of_heat_carrying_phonons_scattering": 8, "tunnelling_percent_of_conductivity": 14}, "ground_state": {"method": "r²SCAN+U", "program": "dft", "energy_above_hull_meV_per_atom": 22, "magnetic_order": "antiferromagnetic"}, "notes_on_the_results": {"notes": ["The conductivity would be 8% higher without four-phonon scattering, and 1% higher in the relaxation-time approximation.", "Our own correction for the longest sound waves, which phono3py's mesh samples poorly, gives 13% of the conductivity.", "The grains' walls are taken to scatter every phonon. The conductivity in grains includes 0.94 W/(m K) of tunnelling, which was calculated again with the walls' scattering added to the modes' widths.", "Tunnelling isn't calculated again for the mean values without four-phonon scattering and with one isotope of each element, but is held at 0.94 W/(m K).", "By the fitted force constants, the lowest optical mode at Γ is 90 cm⁻¹, moving the atoms mostly perpendicular to c, with 61% of its kinetic energy on Nb and 31% on Ge; and the lowest mode of the waves that double the cell, at Z, is 62 cm⁻¹, moving the atoms mostly perpendicular to c, with 47% of its kinetic energy on Nb, 27% on Ge and 18% on O. A mode can be low because its atoms are heavy, so these shares needn't show which atom is held most loosely.", "A separate calculation of its harmonic spectrum, by frozen waves, found no imaginary mode at its own wavevectors."]}, "run_times": {"this_property": ["Drawing of randomly displaced supercells: 2 s on 4 vCPUs (AMD EPYC).", "r²SCAN+U single point, 82 runs (spin-polarised): from 11 s (54 atoms, 2×2×2 k-mesh) to 44 s (90 atoms, 2×2×2 k-mesh) on 16 vCPUs (AMD EPYC), summing to 34 min.", "PBEsol+U single point, 2 runs (18 atoms, spin-polarised): 17 s (75 k-points) and 26 s (192 k-points) on 4 vCPUs (AMD EPYC).", "PBEsol+U relaxation (18 atoms, 75 k-points, spin-polarised, 5 steps): 11 s on 16 vCPUs (AMD EPYC).", "PBEsol+U single point with band energies, 2 runs (18 atoms, 192 k-points, spin-polarised): 19 s (bands at 49 k-points) and 22 s (bands at 86 k-points) on 16 vCPUs (AMD EPYC).", "PBEsol+U DFPT permittivity and Born charges with their ground state (18 atoms, 72 k-points, further k-points of its own for the field's response, spin-polarised): 37 s on 16 vCPUs (AMD EPYC).", "phono3py and FourPhonon, phonon Boltzmann transport with three-phonon scattering and randomly sampled four-phonon processes, after a fit of force constants to given forces (18 atoms, 405 three-phonon q-points): 3.2 min on 16 vCPUs (AMD EPYC).", "Together these used 10 vCPU-hours."]}}